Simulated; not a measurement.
{"formula": "MgRh2Al2", "space_group": "P4/mbm", "property": "orbital make-up of the electronic states", "method": {"name": "r²SCAN, with Löwdin's projections of the states", "program": "our DFT code", "known_error": "In our tests on 61 crystals, our DFT code and VASP agreed within 0.05 eV on a centre and 1 point on a share nine times in ten, but another choice of orbitals often changes a share by 10 to 60% of itself, and typically moves a centre by 0.1 eV, or by 0.3 for an early metal's d and 0.7 for a metal's p."}, "notes": ["Our DFT code projects the states on free atoms' orbitals, made orthogonal by Löwdin's method, and our own script averages over energy, so counts and shares are approximate.", "A shell's centre is the mean energy of the middle 80% of its filled states, over all its element's atoms, and its marks are the means around their 10% and 90% points. Its count includes its share of the bonds, so a formally empty shell has one too.", "Energies are from the Fermi level, and states are counted down to −12 eV, or −17 for Al 3p. A shell may have gaps between its marks, so its centre is a mean and needn't be a level. Weight in a distant band can pull a mark far out, and the centre too.", "Densities of states are of both spins, and are converged to about 5%, except beside narrow peaks and in dips. Those at the Fermi level are averaged over about 0.1 eV, so beside a steep edge they take in its tail.", "The rest of the states lies in shells that aren't named, such as most elements' outer s, or in no orbital, as between the atoms. Most metals' empty p shells aren't projected on, so their neighbours' counts and shares take in part of that weight."], "structure": {"cell": {"a": 7.161, "c": 2.876}, "sites": [["Mg", "2a", 0, 0, 0], ["Rh", "4h", 0.1628, 0.6628, 0.5], ["Al", "4g", 0.3676, 0.8676, 0]], "relaxed_in": "r²SCAN", "starting_structure": "a calculated one from the Alexandria database"}, "values": {"filled_shells": {"Rh 4d": {"electrons_per_atom": 8.6, "centre_eV": -2.8, "lower_mark_eV": -4.8, "upper_mark_eV": -1.3}, "Al 3p": {"electrons_per_atom": 2.3, "centre_eV": -3.81, "lower_mark_eV": -7.1, "upper_mark_eV": -0.9}}, "states_at_the_fermi_level_per_eV_per_atom": 0.29, "mean_states_per_eV_per_atom_in_ranges_from_the_fermi_level": {"−1.5 to 0 eV": 0.48, "−0.3 to 0 eV": 0.31, "0 to 0.3 eV": 0.29, "0 to 1.5 eV": 0.26}, "shares_at_the_fermi_level_percent": {"Rh 4d": 46, "Al 3p": 35, "the rest": 19}, "states_at_the_fermi_level_per_eV_per_atom_of_its_element": {"Rh 4d": 0.33, "Al 3p": 0.25}}, "ground_state": {"method": "r²SCAN", "program": "our DFT code", "energy_above_hull_meV_per_atom": 69, "magnetic_order": "none"}, "notes_on_the_results": {"notes": ["Within 1.5 eV of the Fermi level the density of states, per eV and atom and averaged over about 0.1 eV, is highest (1.07) at the lower end of that range. Within 1.5 eV of the Fermi level it is lowest (0.21) at +0.65 eV."]}, "run_times": {"this_property": ["Our DFT code, r²SCAN single point with density of states (10 atoms, 300 k-points, 1,863-point k-mesh for the density of states): 12 s on 16 vCPUs (AMD EPYC)."]}}